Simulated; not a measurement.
{"formula": "Au(BF4)F", "space_group": "P4/n", "property": "vacancy", "of": {"defect": "F vacancy", "charge": 0}, "method": {"name": "r²SCAN supercell, relaxed in a fixed cell", "program": "dft", "known_error": "In 25 pure metals the vacancy's energy was 0.3 eV from the measured one on average and up to 1.1 eV off, and five vacancies other than O's in compounds with a gap were 0.2 to 1.1 eV too low; no alloy or metallic compound was checked, and of magnetic compounds only two oxides, whose O vacancies were 0.3 and 0.9 eV too high."}, "notes": ["Only the neutral defect was calculated, though in a crystal with a gap a charged one may cost less.", "An element's sites are numbered in the order in which the structure lists them.", "The values leave out spin–orbit coupling.", "The remaining notes are on the crystal's structure and ground state.", "With spin–orbit coupling a gap in r²SCAN is usually too narrow, so it needn't be nearer the real one than the gap without.", "r²SCAN can choose the wrong magnetic order, or give one to a crystal that really has none."], "caution": "The crystal's structure or ground state is in some doubt; see the notes after the results.", "structure": {"origin_choice": 2, "cell": {"a": 6.693, "c": 4.079}, "sites": [["Au", "2c", 0.25, 0.25, 0.1644], ["B", "2a", 0.25, 0.75, 0], ["F", "2c", 0.25, 0.25, 0.6645], ["F", "8g", 0.1017, 0.6628, 0.8034]], "relaxed_in": "r²SCAN", "starting_structure": "a guess, made by putting other elements into another crystal's structure, and relaxing or resizing it with learned potentials"}, "values": {"formation_energy_with_its_atom_put_in_its_element_eV": null, "element_as": null, "change_of_net_moment_muB": null}, "ground_state": {"method": "r²SCAN", "program": "dft", "energy_above_hull_meV_per_atom": 34, "magnetic_order": "antiferromagnetic"}, "notes_on_the_results": {"notes": ["Its energy isn't settled. Of the 70 atoms over 5.0 Å away, it moves 7 by more than the 0.5 Å that is allowed. The largest such move is F's 0.85 Å, so the supercell may be too small for it, or the crystal unstable. The crystal itself has a lower form, into which the defect lets it relax. With the atom put back, the supercell of 112 atoms relaxes to 11 meV per atom under the crystal, or 1.23 eV in all. There F has moved furthest, by 0.57 Å, and to within 0.1 Å the space group is P2_1/c. In a supercell of 112 atoms that repeats every 12.5 Å, the calculation gave 2.94 eV for the vacancy on F2, against F₂ molecules. The vacancy is set against the supercell relaxed without it, which lies 1.23 eV under the undistorted crystal. The cell's net moment changed by 1.00 μB. A lone vacancy's energy in this crystal may be very different, so nothing here counts as a value. A learned potential (PET-OMat) finds the crystal itself ready to distort, as DFT does, so DFT started from the undistorted crystal. Other minima weren't looked for, and one may be lower.", "The remaining notes are on the crystal's structure and ground state.", "Without a U, the gap in r²SCAN of a compound with moments on an open d shell can be several times too narrow."]}, "run_times": {"this_property": ["The learned potential PET-OMat, relaxations of a supercell with a vacancy (111 atoms, 3 defect positions): 4.6 min on 16 vCPUs (AMD EPYC).", "r²SCAN relaxation in a fixed cell, 4 runs (2×2×2 k-mesh, spin-polarised): from 2.5 min (112 atoms, 7 steps) to 7.9 min (111 atoms, 19 steps) on 16 vCPUs, summing to 20 min.", "r²SCAN single point, 8 runs (spin-polarised): from 10 s (28 atoms, 32 k-points) to 9.6 min (111 atoms, 3×3×3 k-mesh) on 16 vCPUs, summing to 23 min.", "Together these used 13 vCPU-hours.", "Its runs, timed or not, include those on the perfect crystal, but not any shared ones behind its element's energy."]}}